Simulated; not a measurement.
{"formula": "Y5Bi2Sb2", "space_group": "Cmce", "property": "Mössbauer parameters", "of": {"nucleus": "121Sb"}, "method": {"name": "r²SCAN+rVV10", "program": "dft", "known_error": "In our tests its isomer shifts missed 16 measured ones by 0.5 mm/s on average, and its quadrupole couplings missed 83 measured ones of various elements, three of them Sb's, by 10% in the median."}, "notes": ["The parameters are for atoms at rest. Velocities are for the γ ray of 37.13 keV. The coupling is eQVzz, for the ground level's tabulated quadrupole moment Q of −543 mb (Stone, IAEA, INDC(NDS)-0833, 2021).", "The hyperfine field rests on the calculated magnetic order, leaves out its orbital and dipolar parts, and isn't given as a value. At Sb in Pd₂MnSb it was 15% too large (Phys. Rev. C 13, OSTI 7362589).", "The isomer shift is against InSb, from the density at the nucleus by a straight line that is fitted to the measured shifts of 16 sites. In our tests that line put InSb itself at +0.47 mm/s, and not at zero. How well it ranks similar crystals hasn't been tested.", "Spin–orbit coupling is left out, which can move the gradients at and beside Bi and Sb. In our tests it moved some heavy elements' by next to nothing, and Bi's in Bi₂Se₃ by over half.", "The gradients are those of the magnetic state, whose order, uneven filling of the orbitals or slight distortion can give a site a gradient or an asymmetry that the structure's symmetry forbids."], "caution": "The crystal's structure or ground state is in some doubt; see the notes after the results.", "values": {"sites": {"Sb": {"isomer_shift_mm_per_s": 1.54, "quadrupole_coupling_mm_per_s": -1.37, "Vzz_1e21_V_per_m2": 3.12, "asymmetry": 0.43, "Vzz_axis": "towards a neighbouring Sb", "contact_hyperfine_field_T": null}}}, "structure": {"cell": {"a": 15.389, "b": 8.211, "c": 8.211}, "sites": [["Y", "4a", 0, 0, 0], ["Y", "16g", 0.1335, 0.1584, 0.34], ["Bi", "8d", 0.2019, 0, 0], ["Sb", "8f", 0, 0.1444, 0.6429]], "relaxed_in": "r²SCAN+rVV10", "starting_structure": "a calculated one from the Alexandria database"}, "ground_state": {"method": "r²SCAN+rVV10", "program": "dft", "energy_above_hull_meV_per_atom": 45, "magnetic_order": "ferromagnetic"}, "notes_on_the_results": {"notes": ["At Sb the calculation gives a contact hyperfine field of −9.4 T, counted as positive along the crystal's net spin moment.", "By Löwdin's projections, Sb's valence shell holds 1.49 s and 3.86 p electrons, of which the p orbital along the axis of Vzz holds 1.24 electrons, and the two across it 1.31 each on average. These counts move charge from anions to cations, so they compare only between sites with like neighbours, and to about 0.03 electron. In our tests an imbalance of under 0.2 electron followed the gradient poorly. In a few test crystals an s electron was worth about −19 mm/s of shift, and a p electron +1.", "The remaining notes are on the crystal's structure and ground state.", "DFT often gives a metal weak moments that the real one lacks, so this one's may not be real."]}, "run_times": {"this_property": ["r²SCAN+rVV10 single point with electric field gradients, 2 runs (18 atoms, spin-polarised): 81 s (200 k-points) and 1.7 min (448 k-points) on 16 vCPUs.", "r²SCAN+rVV10 single point (18 atoms, 192 k-points, spin-polarised): 2.3 min on 16 vCPUs (Intel Xeon).", "Together these used 86 vCPU-minutes."]}}